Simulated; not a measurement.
{"formula": "C4H16CoN11O3", "space_group": "C2/c", "property": "Bader charges", "method": {"name": "r²SCAN+rVV10, with Bader's analysis of the density", "program": "our DFT code", "known_error": "In our tests on over 100 crystals, our DFT code's and VASP's mean charges of an element differed by 0.01 e in the median, and by about 0.3 e at most, in perchlorates, where our DFT code's match a calculation with all the electrons."}, "notes": ["Sites are numbered by element in the order of the structure's list, and are given only where an element's atoms differ by 0.05 e or more.", "A Bader charge is not an oxidation state: in a salt it's usually smaller, and in an alloy it also counts how the atoms share the space.", "Our own script averages the atoms' charges, and gives any maximum of the density on a bond between two like atoms of a non-metal or metalloid to those atoms.", "The remaining notes are on the crystal's structure and ground state.", "r²SCAN makes azides too stable beside N₂. So an azide can seem stable though the real one would release energy by giving off N₂.", "In a crystal of molecules, the gap in r²SCAN+rVV10 was typically 35 to 45% narrower than by G₀W₀ in our tests."], "structure": {"cell": {"a": 13.459, "b": 9.372, "c": 9.232, "beta": 100.02}, "sites": [["Co", "4e", 0, 0.1986, 0.25], ["C", "8f", 0.1614, 0.1319, 0.1043], ["C", "8f", 0.1847, 0.2778, 0.1714], ["O", "4e", 0, 0.8018, 0.25], ["O", "8f", 0.0538, 0.3986, 0.8528], ["N", "4e", 0, 0.669, 0.25], ["N", "8f", 0.078, 0.1877, 0.4485], ["N", "8f", 0.0869, 0.3428, 0.1857], ["N", "8f", 0.0944, 0.0587, 0.1919], ["N", "8f", 0.1262, 0.2889, 0.4994], ["N", "8f", 0.1742, 0.3832, 0.5533], ["H", "8f", 0.0543, 0.3792, 0.0842], ["H", "8f", 0.0619, 0.0283, 0.6361], ["H", "8f", 0.0954, 0.4307, 0.2527], ["H", "8f", 0.1193, 0.1434, -0.0075], ["H", "8f", 0.1358, 0.0222, 0.2876], ["H", "8f", 0.2241, 0.3445, 0.1029], ["H", "8f", 0.2299, 0.07, 0.1018], ["H", "8f", 0.2304, 0.2685, 0.2806]], "relaxed_in": "r²SCAN+rVV10", "starting_structure": "a measured one from the Crystallography Open Database"}, "values": {"mean_charges_e": {"Co": 1.29, "C": 0.31, "O": -0.59, "N": -0.43, "H": 0.25}, "charges_of_unlike_sites_e": {"N1": 0.88, "N2": -0.33, "N3": -1.1, "N4": -1.07, "N5": -0.23, "N6": -0.09, "H1": 0.44, "H2": 0.45, "H3": 0.46, "H4": 0.06, "H5": 0.41, "H6": 0.05, "H7": 0.06, "H8": 0.05}, "mean_basin_volumes_Å3": {"Co": 7.7, "C": 7.9, "O": 15.1, "N": 11.7, "H": 4.6}}, "ground_state": {"method": "r²SCAN+rVV10", "program": "our DFT code", "energy_above_hull_meV_per_atom": 275, "magnetic_order": "none"}, "run_times": {"this_property": ["Our DFT code, r²SCAN+rVV10 single point with Bader charges (70 atoms, 75 k-points): 42 s on 16 vCPUs (Intel Xeon)."]}}